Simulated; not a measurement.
{"material": "amorphous Si₀.₈Ge₀.₂O₁.₇₁N₀.₁₉ on 4H-SiC", "family": "amorphous insulators on GaN and silicon carbide", "design": {"channel": "4H-SiC", "host": "Si", "guest": "Ge", "share": 0.2, "nitrogen": 0.1}, "what": "one periodic stack of amorphous Si₀.₈Ge₀.₂O₁.₇₁N₀.₁₉ and 4H-SiC(0001), with two interfaces", "formula": "C120Ge7H24N8O70Si148", "method": "Quenched from the melt with the learned potential PET-MAD, and partly relaxed in r²SCAN with the channel's inner planes held. The barriers use this stack's line-up, HSE06 edges for the channel, and dielectric-dependent PBE0 edges for the vibrating glass. The channel is two mirrored halves, whose backs are capped with hydrogen and face each other across a gap.", "check_against_measurements": {"summary": "Barriers for holes were compared with 18 photoemission values from three groups, mostly of simple oxides on GaN. A change of insulator within one group's values was 0.63 eV off, against 1.03 eV for predicting no change, but among the metal oxides alone it was hardly better than predicting no change. Barriers for electrons failed the same check (1.6 eV off, no better than no change), and oxynitrides, the interface's own dipole and the other properties are unchecked.", "properties": {"barrier for holes": {"bar": "missed, with an error in a change of 0.63 eV, where 0.5 was allowed and predicting no change gives 1.03", "least_change_taken_as_resolved": "0.65 eV"}}, "failed": {"barrier for electrons": "an error in a change of 1.63 eV, against a bar of 0.50 and 1.60 for predicting no change"}}, "known_limit": "Against 12 measured cases on GaN and SiC, ten of this method's conduction edges were within about 0.8 eV, as often high as low. MgO's was about 3 eV too low, and that of an oxide of Al and Ti 1.5 eV too high. So a change in the barrier for electrons between insulators was no better than predicting none.", "caveats": ["By our own rule, a cell is partly crystallised if its cations' strongest Bragg peak is over half a perfect crystal's. Glassy ones have 0.15 to 0.4 of it, and some lie between.", "The hybrid's gaps of these glasses can miss those of real films by about 2 eV either way. Silica's is 9.9 eV against a measured 8.9 (Afanas'ev and Stesmans, 2000), and MgO's barriers on GaN are 2.3 eV for holes and 0.1 for electrons, against a measured 1.2 and 2.8 (Supardan and colleagues, 2019)."], "against_photoemission": "This very pair wasn't compared. In the check's SiO₂ on 4H-SiC, the insulator's conduction edge over the channel's valence edge is 0.13 eV above one group's measured value, and the barrier for holes is 0.88 eV above one group's measured value. Nitrogen moves the valence edge, and this design may miss by another amount.", "quench_ps": 13.8, "partly_crystallised": false, "strongest_bragg_peak_of_the_cations": 0.322, "barriers_ev": {"electrons": 2.063, "holes": 2.317}, "r2scan_gap_at_one_k_point_ev": 0.007, "largest_force_left_ev_angstrom": 0.096, "structure_from_learned_potential": {"lattice_angstrom": [[9.228, 5.328, 0.0], [-9.228, 5.328, 0.0], [0.0, 0.0, 45.623]], "sites_fractional": [["Si", 0.9992, 0.501, 0.6003], ["Si", 0.1636, 0.8287, 0.5994], ["Si", 0.0062, 0.0033, 0.5993], ["Si", 0.1674, 0.3333, 0.6061], ["Si", 0.3331, 0.6617, 0.598], ["Si", 0.3355, 0.1611, 0.604], ["Si", 0.5081, 0.5027, 0.6029], ["Si", 0.6654, 0.8418, 0.5993], ["Si", 0.4876, 0.9862, 0.6005], ["Si", 0.671, 0.3357, 0.6021], ["Si", 0.8348, 0.6687, 0.5984], ["Si", 0.8245, 0.1691, 0.6019], ["C", 0.1662, 0.6636, 0.5852], ["C", 0.329, 0.9975, 0.5867], ["C", 0.1737, 0.1725, 0.5885], ["C", 0.3345, 0.4937, 0.5887], ["C", 0.4968, 0.8297, 0.5845], ["C", 0.5014, 0.3322, 0.5894], ["C", 0.6676, 0.6715, 0.5875], ["C", 0.8369, 0.0063, 0.5874], ["C", 0.6573, 0.1616, 0.5875], ["C", 0.8326, 0.4993, 0.5857], ["C", 0.0008, 0.8348, 0.5855], ["C", 0.0, 0.3325, 0.5893], ["Si", 0.1663, 0.6661, 0.5448], ["Si", 0.3326, 0.0001, 0.5456], ["Si", 0.169, 0.169, 0.5465], ["Si", 0.3329, 0.4973, 0.5464], ["Si", 0.4993, 0.8331, 0.5445], ["Si", 0.4998, 0.3326, 0.5467], ["Si", 0.6662, 0.6673, 0.5457], ["Si", 0.8342, 0.0018, 0.5458], ["Si", 0.6646, 0.1657, 0.546], ["Si", 0.833, 0.4993, 0.5451], ["Si", 0.0005, 0.8338, 0.5449], ["Si", 0.0006, 0.333, 0.5466], ["C", 0.1667, 0.5, 0.5318], ["C", 0.3333, 0.8333, 0.5318], ["C", 0.1667, 1.0, 0.5318], ["C", 0.3333, 0.3333, 0.5318], ["C", 0.5, 0.6667, 0.5318], ["C", 0.5, 0.1667, 0.5318], ["C", 0.6667, 0.5, 0.5318], ["C", 0.8333, 0.8333, 0.5318], ["C", 0.6667, 1.0, 0.5318], ["C", 0.8333, 0.3333, 0.5318], ["C", 0.0, 0.6667, 0.5318], ["C", 0.0, 0.1667, 0.5318], ["Si", 0.1667, 0.5, 0.4903], ["Si", 0.3333, 0.8333, 0.4903], ["Si", 0.1667, 1.0, 0.4903], ["Si", 0.3333, 0.3333, 0.4903], ["Si", 0.5, 0.6667, 0.4903], ["Si", 0.5, 0.1667, 0.4903], ["Si", 0.6667, 0.5, 0.4903], ["Si", 0.8333, 0.8333, 0.4903], ["Si", 0.6667, 1.0, 0.4903], ["Si", 0.8333, 0.3333, 0.4903], ["Si", 0.0, 0.6667, 0.4903], ["Si", 0.0, 0.1667, 0.4903], ["C", 0.1667, 0.6667, 0.4765], ["C", 0.3333, 0.0, 0.4765], ["C", 0.1667, 0.1667, 0.4765], ["C", 0.3333, 0.5, 0.4765], ["C", 0.5, 0.8333, 0.4765], ["C", 0.5, 0.3333, 0.4765], ["C", 0.6667, 0.6667, 0.4765], ["C", 0.8333, 0.0, 0.4765], ["C", 0.6667, 0.1667, 0.4765], ["C", 0.8333, 0.5, 0.4765], ["C", 0.0, 0.8333, 0.4765], ["C", 0.0, 0.3333, 0.4765], ["Si", 0.1667, 0.6667, 0.4351], ["Si", 0.3333, 0.0, 0.4351], ["Si", 0.1667, 0.1667, 0.4351], ["Si", 0.3333, 0.5, 0.4351], ["Si", 0.5, 0.8333, 0.4351], ["Si", 0.5, 0.3333, 0.4351], ["Si", 0.6667, 0.6667, 0.4351], ["Si", 0.8333, 0.0, 0.4351], ["Si", 0.6667, 0.1667, 0.4351], ["Si", 0.8333, 0.5, 0.4351], ["Si", 0.0, 0.8333, 0.4351], ["Si", 0.0, 0.3333, 0.4351], ["C", 1.0, 0.5, 0.4214], ["C", 0.1667, 0.8333, 0.4214], ["C", 0.0, 0.0, 0.4214], ["C", 0.1667, 0.3333, 0.4214], ["C", 0.3333, 0.6667, 0.4214], ["C", 0.3333, 0.1667, 0.4214], ["C", 0.5, 0.5, 0.4214], ["C", 0.6667, 0.8333, 0.4214], ["C", 0.5, 1.0, 0.4214], ["C", 0.6667, 0.3333, 0.4214], ["C", 0.8333, 0.6667, 0.4214], ["C", 0.8333, 0.1667, 0.4214], ["Si", 1.0, 0.5, 0.3799], ["Si", 0.1667, 0.8333, 0.3799], ["Si", 0.0, 0.0, 0.3799], ["Si", 0.1667, 0.3333, 0.3799], ["Si", 0.3333, 0.6667, 0.3799], ["Si", 0.3333, 0.1667, 0.3799], ["Si", 0.5, 0.5, 0.3799], ["Si", 0.6667, 0.8333, 0.3799], ["Si", 0.5, 1.0, 0.3799], ["Si", 0.6667, 0.3333, 0.3799], ["Si", 0.8333, 0.6667, 0.3799], ["Si", 0.8333, 0.1667, 0.3799], ["C", 0.1667, 0.6667, 0.3661], ["C", 0.3333, 0.0, 0.3661], ["C", 0.1667, 0.1667, 0.3661], ["C", 0.3333, 0.5, 0.3661], ["C", 0.5, 0.8333, 0.3661], ["C", 0.5, 0.3333, 0.3661], ["C", 0.6667, 0.6667, 0.3661], ["C", 0.8333, 0.0, 0.3661], ["C", 0.6667, 0.1667, 0.3661], ["C", 0.8333, 0.5, 0.3661], ["C", 0.0, 0.8333, 0.3661], ["C", 0.0, 0.3333, 0.3661], ["H", 0.1667, 0.6667, 0.3426], ["H", 0.3333, 0.0, 0.3426], ["H", 0.1667, 0.1667, 0.3426], ["H", 0.3333, 0.5, 0.3426], ["H", 0.5, 0.8333, 0.3426], ["H", 0.5, 0.3333, 0.3426], ["H", 0.6667, 0.6667, 0.3426], ["H", 0.8333, 0.0, 0.3426], ["H", 0.6667, 0.1667, 0.3426], ["H", 0.8333, 0.5, 0.3426], ["H", 0.0, 0.8333, 0.3426], ["H", 0.0, 0.3333, 0.3426], ["Si", 0.0089, 0.5134, 0.9986], ["Si", 0.1784, 0.8457, 0.0009], ["Si", 1.0, 0.004, 0.0011], ["Si", 0.1688, 0.3394, 0.0019], ["Si", 0.3346, 0.672, 0.9982], ["Si", 0.3342, 0.1745, 0.9994], ["Si", 0.496, 0.5022, 0.9984], ["Si", 0.6646, 0.8398, 0.9988], ["Si", 0.5088, 0.0114, 0.9993], ["Si", 0.6705, 0.3401, 0.0009], ["Si", 0.8414, 0.6771, 0.9991], ["Si", 0.8358, 0.1738, 0.0014], ["C", 0.1705, 0.6757, 0.0143], ["C", 0.3423, 0.0123, 0.0137], ["C", 0.167, 0.1698, 0.0146], ["C", 0.3359, 0.5053, 0.0146], ["C", 0.5007, 0.8404, 0.0134], ["C", 0.5022, 0.3393, 0.0133], ["C", 0.6679, 0.6704, 0.0115], ["C", 0.8341, 0.0049, 0.0141], ["C", 0.6708, 0.1743, 0.0154], ["C", 0.8382, 0.5083, 0.0127], ["C", 0.0059, 0.84, 0.0143], ["C", 0.0028, 0.3419, 0.0136], ["Si", 0.1674, 0.6681, 0.055], ["Si", 0.3353, 0.0023, 0.055], ["Si", 0.1668, 0.1668, 0.0554], ["Si", 0.3343, 0.5014, 0.0551], ["Si", 0.4997, 0.8345, 0.0545], ["Si", 0.5, 0.3342, 0.0548], ["Si", 0.6663, 0.6668, 0.0541], ["Si", 0.8331, 0.0006, 0.0552], ["Si", 0.6668, 0.1673, 0.0557], ["Si", 0.8346, 0.5018, 0.0546], ["Si", 0.0009, 0.834, 0.0553], ["Si", 0.0006, 0.3354, 0.0551], ["C", 0.1667, 0.5, 0.0689], ["C", 0.3333, 0.8333, 0.0689], ["C", 0.1667, 1.0, 0.0689], ["C", 0.3333, 0.3333, 0.0689], ["C", 0.5, 0.6667, 0.0689], ["C", 0.5, 0.1667, 0.0689], ["C", 0.6667, 0.5, 0.0689], ["C", 0.8333, 0.8333, 0.0689], ["C", 0.6667, 1.0, 0.0689], ["C", 0.8333, 0.3333, 0.0689], ["C", 0.0, 0.6667, 0.0689], ["C", 0.0, 0.1667, 0.0689], ["Si", 0.1667, 0.5, 0.1104], ["Si", 0.3333, 0.8333, 0.1104], ["Si", 0.1667, 1.0, 0.1104], ["Si", 0.3333, 0.3333, 0.1104], ["Si", 0.5, 0.6667, 0.1104], ["Si", 0.5, 0.1667, 0.1104], ["Si", 0.6667, 0.5, 0.1104], ["Si", 0.8333, 0.8333, 0.1104], ["Si", 0.6667, 1.0, 0.1104], ["Si", 0.8333, 0.3333, 0.1104], ["Si", 0.0, 0.6667, 0.1104], ["Si", 0.0, 0.1667, 0.1104], ["C", 0.1667, 0.6667, 0.1242], ["C", 0.3333, 0.0, 0.1242], ["C", 0.1667, 0.1667, 0.1242], ["C", 0.3333, 0.5, 0.1242], ["C", 0.5, 0.8333, 0.1242], ["C", 0.5, 0.3333, 0.1242], ["C", 0.6667, 0.6667, 0.1242], ["C", 0.8333, 0.0, 0.1242], ["C", 0.6667, 0.1667, 0.1242], ["C", 0.8333, 0.5, 0.1242], ["C", 0.0, 0.8333, 0.1242], ["C", 0.0, 0.3333, 0.1242], ["Si", 0.1667, 0.6667, 0.1656], ["Si", 0.3333, 0.0, 0.1656], ["Si", 0.1667, 0.1667, 0.1656], ["Si", 0.3333, 0.5, 0.1656], ["Si", 0.5, 0.8333, 0.1656], ["Si", 0.5, 0.3333, 0.1656], ["Si", 0.6667, 0.6667, 0.1656], ["Si", 0.8333, 0.0, 0.1656], ["Si", 0.6667, 0.1667, 0.1656], ["Si", 0.8333, 0.5, 0.1656], ["Si", 0.0, 0.8333, 0.1656], ["Si", 0.0, 0.3333, 0.1656], ["C", 1.0, 0.5, 0.1792], ["C", 0.1667, 0.8333, 0.1792], ["C", 0.0, 0.0, 0.1792], ["C", 0.1667, 0.3333, 0.1792], ["C", 0.3333, 0.6667, 0.1792], ["C", 0.3333, 0.1667, 0.1792], ["C", 0.5, 0.5, 0.1792], ["C", 0.6667, 0.8333, 0.1792], ["C", 0.5, 1.0, 0.1792], ["C", 0.6667, 0.3333, 0.1792], ["C", 0.8333, 0.6667, 0.1792], ["C", 0.8333, 0.1667, 0.1792], ["Si", 1.0, 0.5, 0.2208], ["Si", 0.1667, 0.8333, 0.2208], ["Si", 0.0, 0.0, 0.2208], ["Si", 0.1667, 0.3333, 0.2208], ["Si", 0.3333, 0.6667, 0.2208], ["Si", 0.3333, 0.1667, 0.2208], ["Si", 0.5, 0.5, 0.2208], ["Si", 0.6667, 0.8333, 0.2208], ["Si", 0.5, 1.0, 0.2208], ["Si", 0.6667, 0.3333, 0.2208], ["Si", 0.8333, 0.6667, 0.2208], ["Si", 0.8333, 0.1667, 0.2208], ["C", 0.1667, 0.6667, 0.2346], ["C", 0.3333, 0.0, 0.2346], ["C", 0.1667, 0.1667, 0.2346], ["C", 0.3333, 0.5, 0.2346], ["C", 0.5, 0.8333, 0.2346], ["C", 0.5, 0.3333, 0.2346], ["C", 0.6667, 0.6667, 0.2346], ["C", 0.8333, 0.0, 0.2346], ["C", 0.6667, 0.1667, 0.2346], ["C", 0.8333, 0.5, 0.2346], ["C", 0.0, 0.8333, 0.2346], ["C", 0.0, 0.3333, 0.2346], ["H", 0.1667, 0.6667, 0.258], ["H", 0.3333, 0.0, 0.258], ["H", 0.1667, 0.1667, 0.258], ["H", 0.3333, 0.5, 0.258], ["H", 0.5, 0.8333, 0.258], ["H", 0.5, 0.3333, 0.258], ["H", 0.6667, 0.6667, 0.258], ["H", 0.8333, 0.0, 0.258], ["H", 0.6667, 0.1667, 0.258], ["H", 0.8333, 0.5, 0.258], ["H", 0.0, 0.8333, 0.258], ["H", 0.0, 0.3333, 0.258], ["O", 0.0894, 0.5887, 0.7669], ["O", 0.5153, 0.451, 0.8447], ["Si", 0.9952, 0.463, 0.7906], ["Si", 0.3882, 0.1067, 0.6727], ["O", 0.0729, 0.5731, 0.8625], ["Si", 0.3409, 0.0532, 0.8771], ["O", 0.1407, 0.4802, 0.9182], ["O", 0.7092, 0.9874, 0.9055], ["O", 0.6851, 0.5421, 0.692], ["O", 0.9812, 0.2181, 0.9009], ["N", 0.6509, 0.0876, 0.7488], ["Si", 0.2746, 0.798, 0.71], ["O", 0.222, 0.3574, 0.7098], ["O", 0.7949, 0.185, 0.6366], ["O", 0.6354, 0.9501, 0.6907], ["O", 0.8215, 0.1806, 0.9658], ["N", 0.1567, 0.3177, 0.6465], ["O", 0.9642, 0.6577, 0.6825], ["O", 0.7314, 0.2261, 0.9172], ["Si", 0.4645, 0.7845, 0.8186], ["O", 0.386, 0.2981, 0.7478], ["O", 0.7841, 0.1772, 0.8623], ["O", 0.3511, 0.0327, 0.913], ["O", 0.5557, 0.153, 0.6733], ["O", 0.2681, 0.3247, 0.9157], ["Ge", 0.3012, 0.7851, 0.6525], ["O", 0.0985, 0.0926, 0.6887], ["Si", 0.1708, 0.5237, 0.844], ["Si", 0.7134, 0.2262, 0.7739], ["Si", 0.81, 0.1607, 0.8962], ["O", 0.0365, 0.7853, 0.8284], ["O", 0.7548, 0.6493, 0.8158], ["O", 0.5517, 0.9126, 0.8426], ["Ge", 0.6231, 0.0996, 0.8418], ["Si", 0.4764, 0.9589, 0.7591], ["O", 0.8767, 0.0563, 0.6665], ["O", 0.8724, 0.572, 0.7328], ["O", 0.1972, 0.4176, 0.8661], ["Si", 0.265, 0.2328, 0.7209], ["Si", 0.1766, 0.6036, 0.9423], ["O", 0.3118, 0.9294, 0.6843], ["O", 0.6759, 0.7113, 0.8661], ["O", 0.1926, 0.7363, 0.9208], ["Si", 0.8467, 0.6613, 0.706], ["O", 0.3304, 0.653, 0.6335], ["Si", 0.941, 0.85, 0.9436], ["Ge", 0.0719, 0.7353, 0.8626], ["O", 0.9909, 0.5152, 0.636], ["N", 0.8938, 0.8277, 0.7163], ["Si", 0.4443, 0.2248, 0.7709], ["O", 0.4483, 0.9454, 0.6352], ["Si", 0.7115, 0.8865, 0.9304], ["Si", 0.7196, 0.9133, 0.6655], ["Si", 0.2215, 0.8935, 0.9305], ["O", 0.0347, 0.0156, 0.6342], ["Si", 0.9105, 0.6754, 0.8066], ["Si", 0.7185, 0.242, 0.6605], ["Si", 0.9881, 0.0039, 0.7185], ["O", 0.4455, 0.5626, 0.6839], ["Si", 0.1479, 0.3583, 0.8996], ["N", 0.6621, 0.8521, 0.9629], ["Ge", 0.4303, 0.2643, 0.8403], ["O", 0.9705, 0.7525, 0.7755], ["O", 0.8058, 0.2587, 0.6914], ["O", 0.695, 0.3513, 0.6379], ["O", 0.0253, 0.5334, 0.9631], ["O", 0.244, 0.8867, 0.8672], ["O", 0.3084, 0.6734, 0.8329], ["O", 0.4087, 0.848, 0.732], ["O", 0.5388, 0.6854, 0.8154], ["O", 0.9204, 0.7086, 0.8818], ["O", 0.2841, 0.1647, 0.8659], ["Ge", 0.2592, 0.4783, 0.6795], ["O", 0.3229, 0.1934, 0.9635], ["O", 0.887, 0.321, 0.772], ["O", 0.6748, 0.1564, 0.8065], ["O", 0.5376, 0.0488, 0.9635], ["O", 0.5416, 0.5134, 0.6379], ["O", 0.8537, 0.6697, 0.6336], ["O", 0.8966, 0.088, 0.7257], ["O", 0.7095, 0.7605, 0.6697], ["O", 0.6771, 0.3298, 0.965], ["O", 0.8698, 0.7031, 0.9633], ["O", 0.8182, 0.8307, 0.919], ["O", 0.147, 0.7899, 0.7297], ["O", 0.342, 0.1408, 0.6401], ["Si", 0.0186, 0.6767, 0.7506], ["Si", 0.0479, 0.1325, 0.6589], ["N", 0.3216, 0.6605, 0.9626], ["O", 0.9857, 0.9882, 0.9653], ["O", 0.0775, 0.9014, 0.9225], ["O", 0.396, 0.0528, 0.7655], ["N", 0.2506, 0.6629, 0.6855], ["Si", 0.6868, 0.1938, 0.9513], ["Ge", 0.7471, 0.0991, 0.7145], ["Ge", 0.8684, 0.8442, 0.8709], ["O", 0.8969, 0.5162, 0.8081], ["O", 0.3858, 0.2328, 0.8035], ["O", 0.3623, 0.1988, 0.6971], ["O", 0.2071, 0.8805, 0.9661], ["N", 0.1493, 0.7994, 0.6365], ["N", 0.5019, 0.1529, 0.8575], ["Si", 0.987, 0.6594, 0.6487], ["O", 0.6528, 0.8834, 0.6327], ["O", 0.6225, 0.3114, 0.7706], ["O", 0.4625, 0.4703, 0.9627], ["Si", 0.6181, 0.6211, 0.8359], ["Si", 0.5953, 0.5894, 0.6704], ["Si", 0.311, 0.3317, 0.9499], ["O", 0.1342, 0.0961, 0.7391], ["O", 0.1731, 0.3282, 0.9665], ["O", 0.4593, 0.8591, 0.7879], ["O", 0.0897, 0.4335, 0.8144]]}, "structure_after_r2scan": {"lattice_angstrom": [[9.228, 5.328, 0.0], [-9.228, 5.328, 0.0], [0.0, 0.0, 45.623]], "sites_fractional": [["Si", 0.9978, 0.4973, 0.5998], ["Si", 0.162, 0.8249, 0.5995], ["Si", 0.0031, 0.9984, 0.5987], ["Si", 0.1643, 0.3278, 0.6059], ["Si", 0.3325, 0.6582, 0.5977], ["Si", 0.3336, 0.1564, 0.6038], ["Si", 0.5068, 0.4995, 0.6027], ["Si", 0.6634, 0.8349, 0.5988], ["Si", 0.4865, 0.9824, 0.6005], ["Si", 0.6693, 0.3317, 0.602], ["Si", 0.8332, 0.6649, 0.5984], ["Si", 0.8217, 0.1642, 0.6016], ["C", 0.1655, 0.6604, 0.5852], ["C", 0.3278, 0.9938, 0.5867], ["C", 0.1715, 0.1678, 0.5884], ["C", 0.333, 0.4898, 0.5888], ["C", 0.4963, 0.8266, 0.5845], ["C", 0.4996, 0.3287, 0.5896], ["C", 0.6664, 0.6669, 0.5871], ["C", 0.834, 0.0018, 0.5874], ["C", 0.6558, 0.1586, 0.5873], ["C", 0.831, 0.496, 0.5857], ["C", 0.999, 0.8309, 0.5855], ["C", 0.9978, 0.3284, 0.5894], ["Si", 0.1663, 0.6658, 0.5448], ["Si", 0.3323, 0.9994, 0.5456], ["Si", 0.169, 0.1685, 0.5464], ["Si", 0.3328, 0.4967, 0.5463], ["Si", 0.4993, 0.8327, 0.5445], ["Si", 0.4996, 0.332, 0.5468], ["Si", 0.6662, 0.6666, 0.5455], ["Si", 0.8336, 0.0011, 0.5457], ["Si", 0.6641, 0.1651, 0.5459], ["Si", 0.8327, 0.4989, 0.5451], ["Si", 0.0004, 0.8331, 0.5448], ["Si", 0.0002, 0.3323, 0.5465], ["C", 0.1667, 0.5, 0.5318], ["C", 0.3333, 0.8333, 0.5318], ["C", 0.1667, 1.0, 0.5318], ["C", 0.3333, 0.3333, 0.5318], ["C", 0.5, 0.6667, 0.5318], ["C", 0.5, 0.1667, 0.5318], ["C", 0.6667, 0.5, 0.5318], ["C", 0.8333, 0.8333, 0.5318], ["C", 0.6667, 1.0, 0.5318], ["C", 0.8333, 0.3333, 0.5318], ["C", 0.0, 0.6667, 0.5318], ["C", 0.0, 0.1667, 0.5318], ["Si", 0.1667, 0.5, 0.4903], ["Si", 0.3333, 0.8333, 0.4903], ["Si", 0.1667, 1.0, 0.4903], ["Si", 0.3333, 0.3333, 0.4903], ["Si", 0.5, 0.6667, 0.4903], ["Si", 0.5, 0.1667, 0.4903], ["Si", 0.6667, 0.5, 0.4903], ["Si", 0.8333, 0.8333, 0.4903], ["Si", 0.6667, 1.0, 0.4903], ["Si", 0.8333, 0.3333, 0.4903], ["Si", 0.0, 0.6667, 0.4903], ["Si", 0.0, 0.1667, 0.4903], ["C", 0.1667, 0.6667, 0.4765], ["C", 0.3333, 0.0, 0.4765], ["C", 0.1667, 0.1667, 0.4765], ["C", 0.3333, 0.5, 0.4765], ["C", 0.5, 0.8333, 0.4765], ["C", 0.5, 0.3333, 0.4765], ["C", 0.6667, 0.6667, 0.4765], ["C", 0.8333, 0.0, 0.4765], ["C", 0.6667, 0.1667, 0.4765], ["C", 0.8333, 0.5, 0.4765], ["C", 0.0, 0.8333, 0.4765], ["C", 0.0, 0.3333, 0.4765], ["Si", 0.1667, 0.6667, 0.4351], ["Si", 0.3333, 0.0, 0.4351], ["Si", 0.1667, 0.1667, 0.4351], ["Si", 0.3333, 0.5, 0.4351], ["Si", 0.5, 0.8333, 0.4351], ["Si", 0.5, 0.3333, 0.4351], ["Si", 0.6667, 0.6667, 0.4351], ["Si", 0.8333, 0.0, 0.4351], ["Si", 0.6667, 0.1667, 0.4351], ["Si", 0.8333, 0.5, 0.4351], ["Si", 0.0, 0.8333, 0.4351], ["Si", 0.0, 0.3333, 0.4351], ["C", 1.0, 0.5, 0.4214], ["C", 0.1667, 0.8333, 0.4214], ["C", 0.0, 0.0, 0.4214], ["C", 0.1667, 0.3333, 0.4214], ["C", 0.3333, 0.6667, 0.4214], ["C", 0.3333, 0.1667, 0.4214], ["C", 0.5, 0.5, 0.4214], ["C", 0.6667, 0.8333, 0.4214], ["C", 0.5, 1.0, 0.4214], ["C", 0.6667, 0.3333, 0.4214], ["C", 0.8333, 0.6667, 0.4214], ["C", 0.8333, 0.1667, 0.4214], ["Si", 1.0, 0.5, 0.3799], ["Si", 0.1667, 0.8333, 0.3799], ["Si", 0.0, 0.0, 0.3799], ["Si", 0.1667, 0.3333, 0.3799], ["Si", 0.3333, 0.6667, 0.3799], ["Si", 0.3333, 0.1667, 0.3799], ["Si", 0.5, 0.5, 0.3799], ["Si", 0.6667, 0.8333, 0.3799], ["Si", 0.5, 1.0, 0.3799], ["Si", 0.6667, 0.3333, 0.3799], ["Si", 0.8333, 0.6667, 0.3799], ["Si", 0.8333, 0.1667, 0.3799], ["C", 0.1667, 0.6667, 0.3661], ["C", 0.3333, 0.0, 0.3661], ["C", 0.1667, 0.1667, 0.3661], ["C", 0.3333, 0.5, 0.3661], ["C", 0.5, 0.8333, 0.3661], ["C", 0.5, 0.3333, 0.3661], ["C", 0.6667, 0.6667, 0.3661], ["C", 0.8333, 0.0, 0.3661], ["C", 0.6667, 0.1667, 0.3661], ["C", 0.8333, 0.5, 0.3661], ["C", 0.0, 0.8333, 0.3661], ["C", 0.0, 0.3333, 0.3661], ["H", 0.1667, 0.6667, 0.3426], ["H", 0.3333, 0.0, 0.3426], ["H", 0.1667, 0.1667, 0.3426], ["H", 0.3333, 0.5, 0.3426], ["H", 0.5, 0.8333, 0.3426], ["H", 0.5, 0.3333, 0.3426], ["H", 0.6667, 0.6667, 0.3426], ["H", 0.8333, 0.0, 0.3426], ["H", 0.6667, 0.1667, 0.3426], ["H", 0.8333, 0.5, 0.3426], ["H", 0.0, 0.8333, 0.3426], ["H", 0.0, 0.3333, 0.3426], ["Si", 0.005, 0.5068, 0.9989], ["Si", 0.176, 0.8423, 0.0008], ["Si", 0.9971, 0.0002, 0.0009], ["Si", 0.1661, 0.3348, 0.0017], ["Si", 0.3338, 0.6688, 0.9989], ["Si", 0.3322, 0.1707, 0.9996], ["Si", 0.4951, 0.4984, 0.9982], ["Si", 0.6624, 0.835, 0.999], ["Si", 0.5066, 0.0088, 0.9993], ["Si", 0.6688, 0.3369, 0.0007], ["Si", 0.8398, 0.673, 0.9993], ["Si", 0.8338, 0.1702, 0.0012], ["C", 0.1673, 0.6717, 0.0141], ["C", 0.3397, 0.0085, 0.0135], ["C", 0.1646, 0.1661, 0.0143], ["C", 0.3342, 0.5019, 0.0143], ["C", 0.4981, 0.8371, 0.0134], ["C", 0.5007, 0.336, 0.0132], ["C", 0.6664, 0.6666, 0.0115], ["C", 0.8315, 0.0014, 0.0138], ["C", 0.6691, 0.1713, 0.0152], ["C", 0.8363, 0.5047, 0.0126], ["C", 0.0044, 0.8371, 0.0141], ["C", 0.001, 0.3377, 0.0135], ["Si", 0.1673, 0.6675, 0.0551], ["Si", 0.3351, 0.002, 0.055], ["Si", 0.1662, 0.1661, 0.0554], ["Si", 0.3341, 0.501, 0.0552], ["Si", 0.4995, 0.8341, 0.0548], ["Si", 0.5, 0.3338, 0.0548], ["Si", 0.6661, 0.666, 0.0542], ["Si", 0.8326, 0.0001, 0.0551], ["Si", 0.6666, 0.167, 0.0557], ["Si", 0.8342, 0.501, 0.0547], ["Si", 0.001, 0.8338, 0.0552], ["Si", 0.0001, 0.3344, 0.0551], ["C", 0.1667, 0.5, 0.0689], ["C", 0.3333, 0.8333, 0.0689], ["C", 0.1667, 1.0, 0.0689], ["C", 0.3333, 0.3333, 0.0689], ["C", 0.5, 0.6667, 0.0689], ["C", 0.5, 0.1667, 0.0689], ["C", 0.6667, 0.5, 0.0689], ["C", 0.8333, 0.8333, 0.0689], ["C", 0.6667, 1.0, 0.0689], ["C", 0.8333, 0.3333, 0.0689], ["C", 0.0, 0.6667, 0.0689], ["C", 0.0, 0.1667, 0.0689], ["Si", 0.1667, 0.5, 0.1104], ["Si", 0.3333, 0.8333, 0.1104], ["Si", 0.1667, 1.0, 0.1104], ["Si", 0.3333, 0.3333, 0.1104], ["Si", 0.5, 0.6667, 0.1104], ["Si", 0.5, 0.1667, 0.1104], ["Si", 0.6667, 0.5, 0.1104], ["Si", 0.8333, 0.8333, 0.1104], ["Si", 0.6667, 1.0, 0.1104], ["Si", 0.8333, 0.3333, 0.1104], ["Si", 0.0, 0.6667, 0.1104], ["Si", 0.0, 0.1667, 0.1104], ["C", 0.1667, 0.6667, 0.1242], ["C", 0.3333, 0.0, 0.1242], ["C", 0.1667, 0.1667, 0.1242], ["C", 0.3333, 0.5, 0.1242], ["C", 0.5, 0.8333, 0.1242], ["C", 0.5, 0.3333, 0.1242], ["C", 0.6667, 0.6667, 0.1242], ["C", 0.8333, 0.0, 0.1242], ["C", 0.6667, 0.1667, 0.1242], ["C", 0.8333, 0.5, 0.1242], ["C", 0.0, 0.8333, 0.1242], ["C", 0.0, 0.3333, 0.1242], ["Si", 0.1667, 0.6667, 0.1656], ["Si", 0.3333, 0.0, 0.1656], ["Si", 0.1667, 0.1667, 0.1656], ["Si", 0.3333, 0.5, 0.1656], ["Si", 0.5, 0.8333, 0.1656], ["Si", 0.5, 0.3333, 0.1656], ["Si", 0.6667, 0.6667, 0.1656], ["Si", 0.8333, 0.0, 0.1656], ["Si", 0.6667, 0.1667, 0.1656], ["Si", 0.8333, 0.5, 0.1656], ["Si", 0.0, 0.8333, 0.1656], ["Si", 0.0, 0.3333, 0.1656], ["C", 1.0, 0.5, 0.1792], ["C", 0.1667, 0.8333, 0.1792], ["C", 0.0, 0.0, 0.1792], ["C", 0.1667, 0.3333, 0.1792], ["C", 0.3333, 0.6667, 0.1792], ["C", 0.3333, 0.1667, 0.1792], ["C", 0.5, 0.5, 0.1792], ["C", 0.6667, 0.8333, 0.1792], ["C", 0.5, 1.0, 0.1792], ["C", 0.6667, 0.3333, 0.1792], ["C", 0.8333, 0.6667, 0.1792], ["C", 0.8333, 0.1667, 0.1792], ["Si", 1.0, 0.5, 0.2208], ["Si", 0.1667, 0.8333, 0.2208], ["Si", 0.0, 0.0, 0.2208], ["Si", 0.1667, 0.3333, 0.2208], ["Si", 0.3333, 0.6667, 0.2208], ["Si", 0.3333, 0.1667, 0.2208], ["Si", 0.5, 0.5, 0.2208], ["Si", 0.6667, 0.8333, 0.2208], ["Si", 0.5, 1.0, 0.2208], ["Si", 0.6667, 0.3333, 0.2208], ["Si", 0.8333, 0.6667, 0.2208], ["Si", 0.8333, 0.1667, 0.2208], ["C", 0.1667, 0.6667, 0.2346], ["C", 0.3333, 0.0, 0.2346], ["C", 0.1667, 0.1667, 0.2346], ["C", 0.3333, 0.5, 0.2346], ["C", 0.5, 0.8333, 0.2346], ["C", 0.5, 0.3333, 0.2346], ["C", 0.6667, 0.6667, 0.2346], ["C", 0.8333, 0.0, 0.2346], ["C", 0.6667, 0.1667, 0.2346], ["C", 0.8333, 0.5, 0.2346], ["C", 0.0, 0.8333, 0.2346], ["C", 0.0, 0.3333, 0.2346], ["H", 0.1667, 0.6667, 0.258], ["H", 0.3333, 0.0, 0.258], ["H", 0.1667, 0.1667, 0.258], ["H", 0.3333, 0.5, 0.258], ["H", 0.5, 0.8333, 0.258], ["H", 0.5, 0.3333, 0.258], ["H", 0.6667, 0.6667, 0.258], ["H", 0.8333, 0.0, 0.258], ["H", 0.6667, 0.1667, 0.258], ["H", 0.8333, 0.5, 0.258], ["H", 0.0, 0.8333, 0.258], ["H", 0.0, 0.3333, 0.258], ["O", 0.0828, 0.5606, 0.7659], ["O", 0.5025, 0.4204, 0.8434], ["Si", 0.9876, 0.4359, 0.7899], ["Si", 0.3816, 0.0928, 0.6723], ["O", 0.0549, 0.5422, 0.8615], ["Si", 0.3259, 0.0226, 0.8757], ["O", 0.1443, 0.4713, 0.9178], ["O", 0.7025, 0.9768, 0.9062], ["O", 0.6783, 0.5253, 0.692], ["O", 0.9745, 0.2076, 0.9012], ["N", 0.6406, 0.0638, 0.7486], ["Si", 0.2683, 0.7786, 0.7096], ["O", 0.214, 0.3373, 0.7101], ["O", 0.787, 0.1712, 0.6365], ["O", 0.6236, 0.9383, 0.6896], ["O", 0.8187, 0.1755, 0.9654], ["N", 0.1506, 0.3056, 0.6469], ["O", 0.9569, 0.6413, 0.6824], ["O", 0.726, 0.2176, 0.9169], ["Si", 0.4517, 0.7576, 0.8185], ["O", 0.3798, 0.2765, 0.7484], ["O", 0.7739, 0.1565, 0.8622], ["O", 0.3425, 0.0064, 0.9112], ["O", 0.5503, 0.1446, 0.6736], ["O", 0.2639, 0.3109, 0.9156], ["Ge", 0.2982, 0.7758, 0.6523], ["O", 0.0849, 0.068, 0.6877], ["Si", 0.159, 0.4984, 0.8435], ["Si", 0.7035, 0.1993, 0.7744], ["Si", 0.803, 0.1493, 0.8964], ["O", 0.986, 0.747, 0.8328], ["O", 0.7249, 0.6018, 0.809], ["O", 0.5435, 0.8838, 0.8426], ["Ge", 0.6128, 0.0708, 0.8419], ["Si", 0.4667, 0.9333, 0.759], ["O", 0.868, 0.043, 0.6664], ["O", 0.8674, 0.5567, 0.7334], ["O", 0.1905, 0.3978, 0.8659], ["Si", 0.2607, 0.2176, 0.7216], ["Si", 0.1653, 0.5893, 0.9418], ["O", 0.3095, 0.9149, 0.6845], ["O", 0.6781, 0.6804, 0.8619], ["O", 0.1757, 0.7184, 0.9202], ["Si", 0.8394, 0.6383, 0.7059], ["O", 0.3307, 0.6482, 0.6332], ["Si", 0.9361, 0.842, 0.9438], ["Ge", 0.0538, 0.7032, 0.8647], ["O", 0.9888, 0.5097, 0.6357], ["N", 0.8857, 0.8081, 0.7173], ["Si", 0.4339, 0.1978, 0.7712], ["O", 0.4467, 0.9388, 0.6352], ["Si", 0.7048, 0.8764, 0.9313], ["Si", 0.7118, 0.9001, 0.6657], ["Si", 0.212, 0.8783, 0.9304], ["O", 0.0282, 0.0069, 0.6337], ["Si", 0.8907, 0.6428, 0.8062], ["Si", 0.7124, 0.2303, 0.6603], ["Si", 0.9826, 0.9907, 0.7177], ["O", 0.4373, 0.5435, 0.6846], ["Si", 0.1431, 0.343, 0.8997], ["N", 0.6436, 0.8332, 0.9629], ["Ge", 0.4156, 0.2338, 0.8397], ["O", 0.9746, 0.7312, 0.777], ["O", 0.7986, 0.2439, 0.6915], ["O", 0.6928, 0.3422, 0.638], ["O", 0.0199, 0.5199, 0.9631], ["O", 0.2263, 0.857, 0.8648], ["O", 0.2927, 0.6506, 0.8323], ["O", 0.3994, 0.8218, 0.7321], ["O", 0.5192, 0.6528, 0.8148], ["O", 0.9145, 0.6851, 0.8868], ["O", 0.2693, 0.1349, 0.865], ["Ge", 0.2504, 0.4609, 0.6797], ["O", 0.3205, 0.1866, 0.9635], ["O", 0.8768, 0.2953, 0.7712], ["O", 0.6681, 0.126, 0.8065], ["O", 0.5348, 0.0445, 0.9633], ["O", 0.5429, 0.5129, 0.6378], ["O", 0.8523, 0.6664, 0.6338], ["O", 0.8809, 0.0612, 0.7247], ["O", 0.7047, 0.7504, 0.6739], ["O", 0.6759, 0.326, 0.9647], ["O", 0.8684, 0.6957, 0.9634], ["O", 0.8106, 0.8202, 0.9198], ["O", 0.1391, 0.7701, 0.7294], ["O", 0.3377, 0.1318, 0.6401], ["Si", 0.0169, 0.6554, 0.7512], ["Si", 0.0398, 0.1202, 0.6586], ["N", 0.313, 0.658, 0.9628], ["O", 0.9777, 0.9805, 0.965], ["O", 0.0736, 0.8959, 0.9228], ["O", 0.3849, 0.027, 0.7646], ["N", 0.2425, 0.6462, 0.6849], ["Si", 0.684, 0.1891, 0.9513], ["Ge", 0.7353, 0.0827, 0.714], ["Ge", 0.8627, 0.8144, 0.8707], ["O", 0.8914, 0.4909, 0.8075], ["O", 0.3677, 0.2001, 0.8032], ["O", 0.3505, 0.1802, 0.6971], ["O", 0.2063, 0.8695, 0.9657], ["N", 0.1468, 0.7931, 0.6368], ["N", 0.4853, 0.1193, 0.8557], ["Si", 0.9844, 0.6525, 0.6484], ["O", 0.6473, 0.8588, 0.6332], ["O", 0.6118, 0.284, 0.7718], ["O", 0.4583, 0.466, 0.9624], ["Si", 0.605, 0.5874, 0.8326], ["Si", 0.5892, 0.5777, 0.671], ["Si", 0.3086, 0.3239, 0.95], ["O", 0.1255, 0.0775, 0.7387], ["O", 0.1722, 0.3251, 0.9662], ["O", 0.449, 0.8346, 0.7879], ["O", 0.0807, 0.4056, 0.8139]]}, "definitions": "The barrier for holes is the channel's valence edge less the insulator's, and that for electrons is the insulator's conduction edge less the channel's. By our own rule, the glass's valence edge passes over one filled level for every 20 anions, which in oxides usually puts it 0.2 to 0.7 eV under the highest, and with nitrogen can put it further. Its conduction edge passes over up to as many empty levels that are spread over fewer than ten atoms.", "run_times": ["r²SCAN and HSE06 on the channel's crystal (8 atoms): 8 s on 16 vCPUs (Intel Xeon).", "melt, quench and vibrations of the glass with PET-MAD, 6 runs (116 atoms): 2,434 to 2,591 s each on 4 vCPUs (AMD EPYC).", "r²SCAN relaxation of the glass in the DFT code, with no result: 590 s on 16 vCPUs (AMD EPYC).", "r²SCAN relaxation of the glass in the DFT code, 5 runs (116 atoms): 191 to 899 s each on 16 vCPUs (AMD EPYC).", "levels of the glass in the DFT code, once with HSE06 and twice with dielectric-dependent PBE0, 5 runs (116 atoms): 229 to 777 s each on 16 vCPUs (AMD EPYC, Intel Xeon).", "melt and quench of the insulator on the channel with PET-MAD, 10 runs (281 atoms): 717 to 2,177 s each on 16 vCPUs (AMD EPYC, Intel Xeon).", "r²SCAN relaxation of the stack in the DFT code, 10 runs (377 atoms): 164 to 499 s each on 16 vCPUs (AMD EPYC, Intel Xeon)."]}